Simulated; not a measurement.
{"formula": "CsAgSnBr4", "space_group": "P2_1/m", "property": "electric field gradients and quadrupole couplings", "method": {"name": "r²SCAN+rVV10", "program": "dft", "known_error": "In our tests on 74 crystals, 83 quadrupole couplings of various elements lay typically 10% from the measured ones, and within 25% four times in five, though small ones can be far off."}, "notes": ["The gradients are for atoms at rest. Vzz is the tensor's principal value of largest size. A coupling is the size of eQVzz/h, for the isotope's tabulated quadrupole moment Q (Stone, IAEA, INDC(NDS)-0833, 2021). A site's number counts its element's sites in the structure's order.", "Spin–orbit coupling is left out, which can move the gradients at and beside Sn. In our tests it moved some heavy elements' by next to nothing, and Bi's in Bi₂Se₃ by over half.", "The remaining notes are on the crystal's structure and ground state.", "r²SCAN+rVV10 puts Cu's and Ag's filled d levels too high, so such a compound's gap is typically 1 to 2 eV too narrow, and can close."], "values": {"sites": {"Cs": {"Vzz_1e21_V_per_m2": -2.15, "asymmetry": 0.51, "isotope": "133Cs", "quadrupole_coupling_size_MHz": 0.178, "highest_NQR_line_MHz": 0.037}, "Ag": {"Vzz_1e21_V_per_m2": -10.7, "asymmetry": 0.02}, "Sn": {"Vzz_1e21_V_per_m2": -13.8, "asymmetry": 0.53}, "Br1": {"Vzz_1e21_V_per_m2": -18.5, "asymmetry": 0.68, "Vzz_axis": "along b", "isotope": "79Br", "quadrupole_coupling_size_MHz": 138, "highest_NQR_line_MHz": 74.1}, "Br2": {"Vzz_1e21_V_per_m2": 20.7, "asymmetry": 0.2, "Vzz_axis": "towards a neighbouring Ag", "isotope": "79Br", "quadrupole_coupling_size_MHz": 155, "highest_NQR_line_MHz": 77.8}, "Br3": {"Vzz_1e21_V_per_m2": 22.6, "asymmetry": 0.41, "Vzz_axis": "towards a neighbouring Sn", "isotope": "79Br", "quadrupole_coupling_size_MHz": 169, "highest_NQR_line_MHz": 86.8}}}, "structure": {"cell": {"a": 6.209, "b": 7.537, "c": 10.22, "beta": 98.43}, "sites": [["Cs", "2e", 0.2285, 0.25, 0.4237], ["Ag", "2e", 0.0216, 0.25, 0.8131], ["Sn", "2e", 0.6633, 0.25, 0.0404], ["Br", "2e", 0.122, 0.25, 0.0713], ["Br", "2e", 0.7688, 0.25, 0.5945], ["Br", "4f", 0.3428, 0.5064, 0.769]], "relaxed_in": "r²SCAN+rVV10", "starting_structure": "a calculated one from the Alexandria database"}, "ground_state": {"method": "r²SCAN+rVV10", "program": "dft", "energy_above_hull_meV_per_atom": 59, "magnetic_order": "none"}, "notes_on_the_results": {"notes": ["By Löwdin's projections, Br1's p orbital along the axis of Vzz holds 1.93 electrons, and the two across it 1.73 each on average; Br2's p orbital along the axis of Vzz holds 1.73 electrons, and the two across it 1.87 each on average; Br3's p orbital along the axis of Vzz holds 1.62 electrons, and the two across it 1.88 each on average. These counts move charge from anions to cations, so they compare only between sites with like neighbours, and to about 0.03 electron. In our tests such counts followed large changes of a gradient, but not always those of about 10%."]}, "run_times": {"this_property": ["r²SCAN+rVV10 single point with electric field gradients (14 atoms, 90 k-points): 15 s on 16 vCPUs (Intel Xeon).", "r²SCAN+rVV10 single point (14 atoms, 90 k-points): 20 s on 16 vCPUs (Intel Xeon).", "Together these used 9.3 vCPU-minutes."]}}